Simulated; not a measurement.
{"formula": "BiSc(BO3)2", "space_group": "R-3", "property": "phonon spectrum", "method": {"name": "harmonic phonons by finite displacements in r²SCAN", "program": "The DFT code for the forces and phonopy 4.13 for the interpolation, with our own scripts for the force constants and sums", "known_error": "In our tests of r²SCAN on insulators without moments, the highest optical frequency at Γ, without any longitudinal shift, was typically 1.3% from the measured one (91 crystals) and the entropy at 298 K 1.2% (62), with nine in ten within about 6 and 4%, but one soft polar mode was 30% too low."}, "notes": ["The force constants are from frozen waves at 8 distinct wavevectors, on a superlattice that is at least 15 Å across.", "The LO–TO splitting is from Born charges and ε∞ found by perturbation theory with r²SCAN.", "The optical frequencies at Γ are without the shift of the longitudinal modes.", "The sums over the modes are given whether or not the crystal survives to each temperature, and leave out anharmonicity and thermal expansion.", "An instability between the calculated wavevectors could be missed, as could a weak one to a uniform strain.", "The Debye temperature is that of a Debye spectrum with the same mean frequency, and can lie far from the usual one, which rests on the sound waves.", "The dispersion's lines are in the reciprocal axes of the conventional cell, and run from Γ up to the wave that doubles the primitive cell. A point with * is interpolated, which is least sure for the lowest branches, and can make a real mode imaginary. At ζ = 0 the longitudinal modes have their shift for that direction.", "Wavevectors q are in the reciprocal axes of the conventional cell.", "The vibrations are calculated without spin–orbit coupling, which can shift them with such heavy atoms.", "The remaining notes are on the crystal's structure and ground state.", "With spin–orbit coupling a gap in r²SCAN is usually too narrow, so it needn't be nearer the real one than the gap without."], "structure": {"cell": {"a": 4.949, "c": 16.133}, "sites": [["Bi", "3a", 0, 0, 0], ["Sc", "3b", 0, 0, 0.5], ["B", "6c", 0, 0, 0.2438], ["O", "18f", 0.0341, 0.2937, 0.2448]], "relaxed_in": "r²SCAN", "starting_structure": "a calculated one, made by putting other elements into a structure from the Materials Project or the Crystallography Open Database and relaxing it with the learned potential PET-OMat"}, "values": {"has_imaginary_modes": false, "highest_frequency_cm-1": 1354, "optical_frequencies_at_gamma_cm-1": [116, 116, 128, 167, 167, 210, 211, 211, 253, 309, 309, 322, 365, 365, 444, 596, 596, 618, 618, 713, 739, 938, 945, 1207, 1207, 1241, 1241], "highest_longitudinal_frequency_at_gamma_cm-1": 1354, "frequencies_at_zone_boundary_cm-1": {"q = (0, 1/2, 1)": [33, 64, 78, 118, 151, 164, 194, 203, 213, 223, 252, 253, 299, 329, 341, 342, 376, 399, 586, 604, 607, 640, 725, 726, 941, 942, 1227, 1234, 1243, 1339], "q = (0, 0, 3/2)": [72, 72, 123, 123, 123, 159, 159, 181, 206, 252, 252, 280, 280, 290, 362, 362, 409, 469, 599, 599, 616, 616, 749, 765, 941, 945, 1216, 1216, 1232, 1232], "q = (1/2, 0, 1/2)": [78, 83, 103, 107, 149, 182, 189, 219, 234, 237, 254, 260, 277, 282, 363, 365, 366, 397, 588, 603, 618, 633, 722, 726, 940, 941, 1222, 1247, 1288, 1290]}, "dispersion_cm-1": {"(ζ, 0, 0)": {"ζ = 0": [0, 0, 0, 116, 128, 134, 167, 185, 210, 211, 211, 253, 309, 322, 365, 365, 444, 449, 596, 606, 618, 618, 713, 739, 938, 945, 1207, 1241, 1241, 1354], "ζ = 3/4": [59, 69, 89, 118, 130, 160, 172, 205, 215, 239, 249, 265, 283, 319, 335, 359, 408, 415, 594, 608, 617, 625, 733, 736, 940, 943, 1226, 1229, 1260, 1273], "ζ = 3/2": [33, 64, 78, 118, 151, 164, 194, 203, 213, 223, 252, 253, 299, 329, 341, 342, 376, 399, 586, 604, 607, 640, 725, 726, 941, 942, 1227, 1234, 1243, 1339]}, "(ζ, ζ, 0)": {"ζ = 0": [0, 0, 0, 116, 128, 134, 167, 185, 210, 211, 211, 253, 309, 322, 365, 365, 444, 449, 596, 606, 618, 618, 713, 739, 938, 945, 1207, 1241, 1241, 1354], "ζ = 1/3*": [68, 82, 86, 127, 167, 179, 197, 205, 217, 228, 251, 263, 300, 304, 323, 354, 379, 388, 586, 607, 620, 628, 724, 724, 940, 941, 1226, 1237, 1285, 1306], "ζ = 1/2": [33, 64, 78, 118, 151, 164, 194, 203, 213, 223, 252, 253, 299, 329, 341, 342, 376, 399, 586, 604, 607, 640, 725, 726, 941, 942, 1227, 1234, 1243, 1339]}, "(0, 0, ζ)": {"ζ = 0": [0, 0, 0, 116, 116, 156, 167, 167, 211, 211, 253, 263, 309, 309, 365, 365, 444, 459, 596, 596, 618, 618, 739, 773, 941, 945, 1207, 1207, 1241, 1241], "ζ = 3/4*": [49, 49, 84, 117, 117, 167, 168, 168, 224, 224, 229, 278, 303, 303, 361, 361, 424, 468, 598, 598, 617, 617, 743, 769, 940, 945, 1210, 1210, 1239, 1239], "ζ = 3/2": [72, 72, 123, 123, 123, 159, 159, 181, 206, 252, 252, 280, 280, 290, 362, 362, 409, 469, 599, 599, 616, 616, 749, 765, 941, 945, 1216, 1216, 1232, 1232]}}, "density_of_states": {"bin_width_cm-1": 100, "percent_of_modes": [10, 15, 18, 14, 3, 4, 10, 7, 0, 7, 0, 0, 11, 2]}, "mean_frequency_cm-1": 497, "mean_frequency_by_element_cm-1": {"Bi": 93, "Sc": 279, "B": 887, "O": 470}, "debye_temperature_of_the_mean_frequency_K": 953, "widest_gap_cm-1": 262, "branch_groups": [{"branches": 18, "range_cm-1": [0, 469], "kinetic_energy_percent": {"O": 60, "Bi": 17, "Sc": 16}}, {"branches": 4, "range_cm-1": [586, 641], "kinetic_energy_percent": {"O": 90}}, {"branches": 2, "range_cm-1": [713, 773], "kinetic_energy_percent": {"B": 74, "O": 26}}, {"branches": 2, "range_cm-1": [938, 945], "kinetic_energy_percent": {"O": 99}}, {"branches": 4, "range_cm-1": [1207, 1354], "kinetic_energy_percent": {"B": 74, "O": 26}}], "zero_point_energy_meV_per_atom": 92.4, "vibrational_free_energy_meV_per_atom": {"50 K": 92, "100 K": 91, "200 K": 82, "298 K": 67, "600 K": -10, "1000 K": -164}, "vibrational_entropy_J_per_K_mol_atoms": {"50 K": 1.4, "100 K": 4.8, "200 K": 11.7, "298 K": 17.6, "600 K": 30.9, "1000 K": 42.4}, "isochoric_heat_capacity_J_per_K_mol_atoms": {"50 K": 2.9, "100 K": 7.2, "200 K": 13.0, "298 K": 16.3, "600 K": 21.4, "1000 K": 23.4}, "isochoric_specific_heat_at_298_K_J_per_g_K": 0.44, "mean_on_site_force_constant_N_per_m": {"Bi": 156, "Sc": 243, "B": 603, "O": 303}, "rms_displacement_along_one_axis_at_298_K_Å": {"Bi": 0.079, "Sc": 0.072, "B": 0.077, "O": 0.094}, "rms_displacement_along_one_axis_at_0_K_Å": {"Bi": 0.032, "Sc": 0.041, "B": 0.053, "O": 0.06}, "rms_displacement_by_axis_at_298_K_Å": {"Bi": {"c": 0.081, "perpendicular to c": 0.079}, "Sc": {"c": 0.075, "perpendicular to c": 0.07}, "B": {"c": 0.085, "perpendicular to c": 0.073}, "O": {"c": 0.108, "perpendicular to c": 0.086}}}, "ground_state": {"method": "r²SCAN", "program": "dft", "energy_above_hull_meV_per_atom": 0, "magnetic_order": "none"}, "notes_on_the_results": {"notes": ["The zone's boundary is listed only where a wave doubles the cell. The softest mode there has 53% of its kinetic energy on Bi, 32% on O and 11% on Sc, and moves the atoms mostly perpendicular to c. O moves furthest.", "The remaining notes are on the crystal's structure and ground state.", "Without spin–orbit coupling, a wide gap in r²SCAN of an oxide of Bi is typically within about 10% of the measured edge of absorption."]}, "run_times": {"this_property": ["r²SCAN single point, 71 runs: from 6 s (10 atoms, 128 k-points) to 2.4 min (40 atoms, 32 k-points) on 4 vCPUs, summing to 40 min.", "r²SCAN single point, 39 runs (40 atoms, 32 k-points): 13 to 46 s each on 16 vCPUs, summing to 13 min.", "r²SCAN single point (40 atoms, 32 k-points): 3 s on one H100 GPU.", "r²SCAN DFPT permittivity and Born charges with their ground state (10 atoms, 98 k-points, further k-points of its own for the field's response): 6 s on 16 vCPUs (AMD EPYC).", "phonopy, phonon spectrum and thermal properties from given force constants (10 atoms): 7 s on 4 vCPUs (AMD EPYC).", "phonopy, phonon density of states from given force constants (10 atoms): 4 s on 4 vCPUs (AMD EPYC).", "phonopy, phonon dispersion from given force constants (10 atoms): 2 s on 4 vCPUs (AMD EPYC).", "Together these used 6.2 vCPU-hours and 3 s of an H100."]}}